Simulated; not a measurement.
{"formula": "CaRh2GaSn", "space_group": "P4/nmm", "property": "relaxed structure and formation energy", "method": {"name": "r²SCAN", "program": "dft", "known_error": "On alloys and other crystals with few anions or none in our tests, it missed measured formation enthalpies by 0.05 eV per atom and volumes by 1.5% on average. Its competing phases and elements may have used any of our builds. Put on one zero, their energies agreed within 0.13 meV per atom in nine of ten, but about one magnetic run in fifty ended in another state."}, "notes": ["A learned potential took the relaxation's first steps, and DFT finished it. No distortion of lower symmetry was looked for, except any that an order of spins or orbitals brings, so the crystal may be unstable against one.", "The values with spin–orbit coupling rest on a further run, with no atom moved. All the others leave it out.", "The hull is built from a list of measured and predicted phases of these elements, in the same method. Most of those were relaxed by a learned potential and then loosely by DFT, which in a few left the potential's cell as it was.", "In our tests the cohesive energies of 22 transition metals missed by 0.4 eV per atom on average, and a compound carries its elements' errors in proportion.", "The states at the Fermi level are averaged over about 0.1 eV.", "A label such as Rh1 counts that element's sites, in the structure's order.", "The formation energy is relative to fcc Ca, fcc Rh, α-Ga and grey Sn.", "Our list of phases has no other structure of this formula, so none was compared.", "r²SCAN puts grey tin, the reference for Sn, about 0.1 eV per atom too far below white tin, the metal (against the real difference in Mehl et al., arXiv:2010.07168). So a metal's formation energy can be about 0.1 eV too high for each Sn atom, as our fit to measured intermetallics also finds, with a wide scatter. That changes its energy above the hull only where elemental Sn is a competing phase."], "structure": {"origin_choice": 2, "cell": {"a": 4.41, "c": 10.143}, "sites": [["Ca", "2c", 0.25, 0.25, 0.2522], ["Rh", "2a", 0.75, 0.25, 0], ["Rh", "2c", 0.25, 0.25, 0.6066], ["Ga", "2b", 0.75, 0.25, 0.5], ["Sn", "2c", 0.25, 0.25, 0.8618]], "relaxed_in": "r²SCAN", "before_relaxation": {"source": "a calculated one from the Open Quantum Materials Database", "space_group": "P4/nmm", "origin_choice": 2, "cell": {"a": 4.435, "c": 10.292}, "sites": [["Ca", "2c", 0.25, 0.25, 0.2535], ["Rh", "2a", 0.75, 0.25, 0], ["Rh", "2c", 0.25, 0.25, 0.6094], ["Ga", "2b", 0.75, 0.25, 0.5], ["Sn", "2c", 0.25, 0.25, 0.862]]}}, "values": {"formation_energy_eV_per_atom": -0.713, "energy_above_hull_meV_per_atom": 29, "cohesive_energy_eV_per_atom": 4.53, "band_gap_eV": 0.0, "states_at_fermi_level_per_eV_per_atom": 0.47, "unenhanced_sommerfeld_coefficient_mJ_per_K2_per_mol_of_atoms": 1.11, "density_g_per_cm3": 7.31, "volume_Å3_per_atom": 19.72, "magnetic_order": "none", "formation_energy_with_spin_orbit_eV_per_atom": -0.71, "band_gap_with_spin_orbit_eV": 0.0, "states_at_fermi_level_with_spin_orbit_per_eV_per_atom": 0.47, "dimensions_of_bonding": 3, "is_polar": false, "nearest_neighbours_Å": {"Rh–Ga": 2.46, "Rh–Sn": 2.59, "Ca–Sn": 3.33}, "neighbours": {"Ca": "4 Sn at 3.33 Å, 4 Ga at 3.34 Å and 9 Rh (4 at 3.38, 4 at 3.43 and 1 at 3.59 Å) [1 more Sn at 3.96 Å]", "Rh1": "4 Sn at 2.61 Å, 4 Rh at 3.12 Å and 4 Ca at 3.38 Å", "Rh2": "4 Ga at 2.46 Å, 1 Sn at 2.59 Å and 5 Ca (4 at 3.43 and 1 at 3.59 Å)", "Ga": "4 Rh at 2.46 Å, 4 Ga at 3.12 Å and 4 Ca at 3.34 Å", "Sn": "5 Rh (1 at 2.59 and 4 at 2.61 Å) and 4 Ca at 3.33 Å [1 more Ca at 3.96 Å]"}, "lowest_mixture_of_other_formulas": [{"formula": "CaRhSn", "space_group": "Pnma", "share_of_atoms": 0.6, "formation_energy_eV_per_atom": -0.751, "structure_is_from": "OQMD"}, {"formula": "RhGa", "space_group": "Pm-3m", "share_of_atoms": 0.4, "formation_energy_eV_per_atom": -0.727, "structure_is_from": "the Materials Project"}], "energy_above_that_mixture_meV_per_atom": 29}, "notes_on_the_results": {"notes": ["No lower state came from starting with parallel or opposed spins."]}, "run_times": {"relaxation_and_ground_state": ["The learned potential PET-MAD, first guess at the structure, which DFT may not use (10 atoms): 15 s on 4 vCPUs (AMD EPYC).", "r²SCAN single point, 10 runs (10 atoms): from 10 s (192 k-points, light settings) to 38 s (192 k-points, spin-polarised, light settings) on 4 vCPUs (AMD EPYC), summing to 2.9 min.", "r²SCAN single point, 3 runs (20 atoms, spin-polarised, light settings): from 14 s (98 k-points) to 19 s (128 k-points) on 16 vCPUs (AMD EPYC), summing to 48 s.", "r²SCAN relaxation (10 atoms, 196 k-points, 6 steps): 11 s on 16 vCPUs (AMD EPYC).", "r²SCAN single point with band energies (10 atoms, 256 k-points, bands at 115 k-points): 12 s on 16 vCPUs (AMD EPYC).", "r²SCAN single point with density of states (10 atoms, 147 k-points, 1,176-point k-mesh for the density of states): 9 s on 16 vCPUs (AMD EPYC).", "r²SCAN+SOC single point with density of states (10 atoms, 147 k-points, 1,176-point k-mesh for the density of states): 38 s on 16 vCPUs (AMD EPYC).", "Together these used 44 vCPU-minutes."]}}